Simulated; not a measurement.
{"formula": "Sr3CaIrO6", "space_group": "R-3c", "property": "vacancy", "of": {"defect": "Ir vacancy", "charge": 0}, "method": {"name": "r²SCAN supercell, relaxed in a fixed cell", "program": "dft", "known_error": "In 25 pure metals the vacancy's energy was 0.3 eV from the measured one on average and up to 1.1 eV off, and five vacancies other than O's in compounds with a gap were 0.2 to 1.1 eV too low; no alloy or metallic compound was checked, and of magnetic compounds only two oxides, whose O vacancies were 0.3 and 0.9 eV too high."}, "notes": ["Only the neutral defect was calculated, though in a crystal with a gap a charged one may cost less.", "The values leave out spin–orbit coupling.", "The remaining notes are on the crystal's structure and ground state.", "The magnetic orders were compared without spin–orbit coupling, which is strong on Ir, and can change which is lowest.", "r²SCAN can choose the wrong magnetic order, or give one to a crystal that really has none."], "caution": "The crystal's structure or ground state is in some doubt; see the notes after the results.", "values": {"formation_energy_with_its_atom_put_in_its_element_eV": null, "element_as": null, "change_of_net_moment_muB": null}, "structure": {"cell": {"a": 9.743, "c": 11.459}, "sites": [["Sr", "18e", 0.3639, 0, 0.25], ["Ca", "6a", 0, 0, 0.25], ["Ir", "6b", 0, 0, 0], ["O", "36f", 0.0239, 0.1798, 0.3946]], "relaxed_in": "r²SCAN", "starting_structure": "a calculated one from the Materials Project"}, "ground_state": {"method": "r²SCAN", "program": "dft", "energy_above_hull_meV_per_atom": 0, "magnetic_order": "ferromagnetic"}, "notes_on_the_results": {"notes": ["Its energy isn't settled. It changes the moments of atoms over 5.2 Å away by up to 0.4 μB, so the supercell has left the crystal's magnetic state. In a supercell of 88 atoms that repeats every 11.5 Å, the calculation gave 3.33 eV for the vacancy, against fcc Ir (space group Fm-3m). That is after 0.03 eV was taken off, by an estimate, for electrons or holes that crowd the bands. The vacancy is set against the supercell relaxed without it, which lies 0.03 eV above the undistorted crystal. The cell's net moment changed by +3.00 μB. A lone vacancy's energy in this crystal may be very different, so nothing here counts as a value. A learned potential (PET-OMat) gave DFT its first guess. Nine further starting structures for DFT had a new bond or two between the vacancy's anions, or one anion moved into the empty site. Those gave no clearly lower form.", "The remaining notes are on the crystal's structure and ground state.", "A distortion to a lower symmetry strains the crystal by up to 0.8% and shifts atoms by up to 0.03 Å, which is averaged out in the structure that is given.", "Without a U, the gap in r²SCAN of a compound with moments on an open d shell can be several times too narrow."]}, "run_times": {"this_property": ["The learned potential PET-OMat, relaxations of a supercell with a vacancy (87 atoms, 1 defect position): 48 s on 16 vCPUs (AMD EPYC).", "r²SCAN relaxation in a fixed cell, 12 runs (8 k-points, spin-polarised): from 1.8 min (88 atoms, 7 steps) to 10 min (87 atoms, 23 steps) on 16 vCPUs (AMD EPYC), summing to 51 min.", "r²SCAN single point, 18 runs (spin-polarised): from 23 s (22 atoms, 144 k-points) to 3.7 min (87 atoms, 36 k-points) on 16 vCPUs, summing to 24 min.", "r²SCAN single point (22 atoms, 32 k-points, spin-polarised): 27 s on 4 vCPUs (AMD EPYC).", "Together these used 20 vCPU-hours.", "Its runs, timed or not, include those on the perfect crystal, but not any shared ones behind its element's energy."]}}